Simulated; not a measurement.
{"title": "The residual resistivity of amorphous Rh65Al35", "composition, at.%": {"Rh": 65.0, "Al": 35.0}, "series": ["The residual resistivity of amorphous Rh–Al"], "method": "The Kubo–Greenwood formula, summed by our own script on the levels and velocities of plane-wave PAW DFT in VASP 6.6.1, in r²SCAN, PBEsol and LDA, all on structures that PBEsol relaxed at 400 eV on 2×2×2 k-points. Each method has one self-consistent run on each cell, on 8 other inequivalent k-points, at 400 eV, with a Gaussian smearing of 0.1 eV and the PBE PAW datasets Al and Rh. The runs have no spin, and no moments were tried. A periodic cell conducts perfectly by itself, so each one's conductivity, as a mean over directions, was summed with an added scattering rate η of 0.1 to 0.5 eV (a Lorentzian's half width), and fitted to 1/(ρ + aη) + cη. The result is the cells' mean ρ, and the extrapolation is our own. The atoms are at rest, so it leaves out phonons, as well as grain boundaries, surfaces, spin–orbit coupling and localisation beyond the cell.", "structures found by": "Three glasses of 140 atoms in a cube were quenched on the learned potential PET-MAD-XS, which has no spin, with every mass set to 40 u. Each random packing was held at 3200 K for 4 ps, cooled to 960 K at a fixed volume, in 20 ps, and then further at zero pressure. The learned potential PET-MAD relaxed its atoms, and PBEsol then relaxed those and its volume. That is a far faster quench than any real one, and a deposited film may be less dense, differently ordered, partly crystalline or of several phases.", "our tests": "We haven't tested the size of the glass's cell, or the speed of its quench.", "lab check": "This method missed its lab check on glasses. r²SCAN (or PBEsol, for one with moments) was off by a factor of 1.5 on average, where our limit for passing is 1.35, against the measured resistivities of 14 amorphous alloys of transition metals with Si, Al or N. It was too low for 12 of them, and sevenfold too low for the richest in Si. It also put two of Ti with Si in the wrong order, among three pairs that differ only in composition. All were of two elements, only one had N, and none had Cu, Ru, Rh, Ir, B, C, O or two transition metals.", "results": {"r²SCAN": {"the residual resistivity, in µΩ·cm": 138, "the same from each cell alone, µΩ·cm": [133, 144, 136], "the same from η of 0.2 to 0.6 eV, µΩ·cm": 137, "states at the Fermi level, per eV and atom": 0.77}, "PBEsol": {"the residual resistivity, in µΩ·cm": 135, "the same from each cell alone, µΩ·cm": [131, 140, 133], "the same from η of 0.2 to 0.6 eV, µΩ·cm": 134, "states at the Fermi level, per eV and atom": 0.84}, "LDA": {"the residual resistivity, in µΩ·cm": 134, "the same from each cell alone, µΩ·cm": [131, 140, 132], "the same from η of 0.2 to 0.6 eV, µΩ·cm": 134, "states at the Fermi level, per eV and atom": 0.84}}, "the methods' range, as % of their mean": 3, "the relaxed cells, in PBEsol": {"density, g/cm³": 9.14, "shortest and typical distance from an atom of the first element to the nearest of the second, Å": {"Al–Al": [2.58, 2.82], "Al–Rh": [2.33, 2.44], "Rh–Rh": [2.45, 2.62]}}, "the first cell": {"vectors, Å": [[12.485, 0.0, 0.0], [0.0, 12.485, 0.0], [0.0, 0.0, 12.485]], "atoms, Å": [["Al", 12.39, 1.2, 7.76], ["Al", 3.06, 5.18, 8.11], ["Al", 12.33, 11.74, 5.85], ["Al", 4.75, 11.36, 3.17], ["Al", 2.77, 2.03, 12.06], ["Al", 9.02, 3.4, 9.55], ["Al", 0.9, 7.37, 4.81], ["Al", 11.38, 2.06, 1.47], ["Al", 9.3, 6.57, 5.6], ["Al", 2.72, 5.79, 11.57], ["Al", 2.73, 9.99, 7.83], ["Al", 10.62, 9.64, 8.52], ["Al", 4.87, 6.58, 1.63], ["Al", 9.59, 3.69, 5.47], ["Al", 0.69, 8.45, 8.71], ["Al", 8.52, 10.3, 2.28], ["Al", 6.38, 3.33, 1.14], ["Al", 11.3, 6.43, 7.66], ["Al", 7.38, 3.21, 7.32], ["Al", 3.71, 8.18, 10.95], ["Al", 0.13, 10.69, 3.41], ["Al", 0.79, 6.43, 1.23], ["Al", 6.37, 0.44, 0.48], ["Al", 8.99, 9.79, 6.27], ["Al", 3.78, 1.35, 6.32], ["Al", 1.2, 4.34, 6.01], ["Al", 2.9, 3.67, 3.78], ["Al", 10.22, 0.91, 5.26], ["Al", 10.35, 10.26, 0.01], ["Al", 9.1, 4.12, 1.19], ["Al", 5.21, 6.77, 4.79], ["Al", 8.28, 0.33, 8.63], ["Al", 5.39, 3.0, 4.98], ["Al", 8.94, 6.22, 9.67], ["Al", 1.06, 9.57, 0.21], ["Al", 4.15, 12.17, 10.94], ["Al", 11.98, 3.31, 3.99], ["Al", 0.61, 3.05, 9.82], ["Al", 8.36, 1.35, 11.18], ["Al", 11.79, 5.63, 11.66], ["Al", 6.85, 6.26, 11.35], ["Al", 1.68, 0.58, 2.06], ["Al", 2.73, 9.39, 4.09], ["Al", 12.29, 12.12, 10.56], ["Al", 4.32, 1.83, 9.14], ["Al", 7.98, 0.21, 3.5], ["Al", 6.15, 11.02, 6.91], ["Al", 9.35, 7.08, 1.91], ["Al", 7.06, 9.93, 11.07], ["Rh", 9.8, 2.34, 3.33], ["Rh", 11.34, 7.87, 0.27], ["Rh", 4.14, 11.97, 8.46], ["Rh", 2.38, 10.72, 1.98], ["Rh", 9.14, 8.49, 4.07], ["Rh", 7.54, 3.76, 3.25], ["Rh", 0.33, 1.64, 11.93], ["Rh", 1.99, 12.02, 12.12], ["Rh", 5.69, 8.15, 12.44], ["Rh", 11.36, 7.09, 3.32], ["Rh", 3.08, 7.67, 8.68], ["Rh", 8.32, 8.7, 0.4], ["Rh", 0.99, 5.26, 3.51], ["Rh", 5.26, 9.19, 4.72], ["Rh", 11.8, 3.55, 7.45], ["Rh", 12.1, 0.72, 3.57], ["Rh", 2.14, 2.77, 7.74], ["Rh", 5.16, 4.81, 3.26], ["Rh", 6.22, 10.5, 1.11], ["Rh", 7.91, 10.2, 8.52], ["Rh", 6.82, 4.96, 5.82], ["Rh", 1.17, 6.62, 7.06], ["Rh", 12.29, 11.61, 1.0], ["Rh", 5.18, 8.93, 7.47], ["Rh", 9.21, 8.73, 10.48], ["Rh", 2.2, 10.14, 10.24], ["Rh", 0.32, 10.9, 8.41], ["Rh", 9.26, 4.95, 7.49], ["Rh", 4.89, 3.6, 7.45], ["Rh", 2.86, 5.05, 1.51], ["Rh", 3.47, 5.16, 5.63], ["Rh", 2.85, 7.79, 0.78], ["Rh", 10.32, 11.0, 4.53], ["Rh", 5.24, 2.08, 11.56], ["Rh", 1.09, 9.62, 5.94], ["Rh", 4.7, 6.03, 10.0], ["Rh", 11.57, 4.68, 1.58], ["Rh", 5.25, 6.37, 7.44], ["Rh", 1.11, 7.63, 11.13], ["Rh", 1.92, 0.0, 7.07], ["Rh", 0.92, 8.48, 2.57], ["Rh", 11.93, 9.71, 10.75], ["Rh", 7.69, 2.05, 5.17], ["Rh", 1.06, 4.11, 12.18], ["Rh", 7.37, 10.45, 4.4], ["Rh", 7.16, 7.9, 6.04], ["Rh", 9.09, 7.8, 7.84], ["Rh", 1.94, 11.93, 4.44], ["Rh", 11.2, 8.43, 5.92], ["Rh", 1.07, 5.52, 9.55], ["Rh", 11.01, 4.66, 9.6], ["Rh", 10.01, 12.3, 2.15], ["Rh", 10.5, 3.25, 11.85], ["Rh", 6.91, 4.99, 9.03], ["Rh", 3.99, 2.76, 1.58], ["Rh", 4.45, 9.04, 2.28], ["Rh", 11.28, 7.32, 9.87], ["Rh", 10.83, 1.6, 9.68], ["Rh", 3.6, 1.31, 3.74], ["Rh", 3.17, 3.72, 10.2], ["Rh", 1.19, 2.92, 2.07], ["Rh", 9.7, 11.45, 10.18], ["Rh", 3.28, 7.89, 6.05], ["Rh", 8.39, 1.71, 1.15], ["Rh", 6.88, 8.37, 2.62], ["Rh", 8.33, 11.61, 0.04], ["Rh", 9.54, 2.06, 7.34], ["Rh", 6.78, 7.8, 9.33], ["Rh", 8.15, 12.21, 6.22], ["Rh", 4.08, 0.2, 1.13], ["Rh", 3.09, 6.89, 3.43], ["Rh", 6.84, 2.34, 9.51], ["Rh", 6.01, 1.51, 2.78], ["Rh", 7.55, 6.33, 3.81], ["Rh", 5.0, 9.91, 9.79], ["Rh", 9.4, 6.08, 12.04], ["Rh", 5.72, 0.17, 4.98], ["Rh", 6.08, 1.04, 7.39], ["Rh", 1.96, 0.76, 9.7], ["Rh", 3.9, 10.17, 12.42], ["Rh", 3.81, 10.92, 5.86], ["Rh", 6.51, 12.23, 10.25], ["Rh", 11.54, 5.44, 5.45], ["Rh", 10.48, 11.97, 7.46], ["Rh", 4.88, 4.67, 12.22], ["Rh", 7.15, 5.77, 1.28], ["Rh", 10.48, 0.54, 12.17], ["Rh", 1.37, 1.98, 5.21], ["Rh", 10.87, 9.48, 2.31], ["Rh", 9.77, 5.05, 3.47], ["Rh", 7.62, 3.87, 11.59]]}, "run_times": ["melting and quenching, on the learned potential PET-MAD-XS, 3 runs (140 atoms): 1,158 to 1,253 s each on 4 vCPUs (Intel Xeon).", "relaxations with the learned potential PET-MAD, and not DFT, 3 runs (140 atoms): 31 to 37 s each on 4 vCPUs (Intel Xeon).", "PBEsol relaxation, in VASP, 4 runs (140 atoms): 1,413 to 2,290 s each on 32 vCPUs (AMD EPYC, Intel Xeon).", "r²SCAN single point with optical matrix elements, in VASP, 3 runs (140 atoms): 1,020 to 1,976 s each on 32 vCPUs (AMD EPYC, Intel Xeon).", "PBEsol single point with optical matrix elements, in VASP, 3 runs (140 atoms): 948 to 1,138 s each on 32 vCPUs (AMD EPYC).", "LDA single point with optical matrix elements, in VASP, 3 runs (140 atoms): 901 to 1,374 s each on 32 vCPUs (AMD EPYC)."]}